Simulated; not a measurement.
{"formula": "Cr3Co3B4", "space_group": "Amm2", "property": "Bader charges", "method": {"name": "r²SCAN, with Bader's analysis of the density", "program": "our DFT code", "known_error": "In our tests on over 100 crystals, our DFT code's and VASP's mean charges of an element differed by 0.01 e in the median, and by about 0.3 e at most, in perchlorates, where our DFT code's match a calculation with all the electrons."}, "notes": ["Sites are numbered by element in the order of the structure's list, and are given only where an element's atoms differ by 0.05 e or more.", "A Bader charge is not an oxidation state: in a salt it's usually smaller, and in an alloy it also counts how the atoms share the space.", "Our own script averages the atoms' charges, and gives any maximum of the density on a bond between two like atoms of a non-metal or metalloid to those atoms.", "Electrons between the atoms, as in an electride, count as an atom's unless the density has a maximum there.", "The remaining notes are on the crystal's structure and ground state.", "r²SCAN puts the magnetic metals Cr, Fe and Co too low in energy beside many of their compounds, so one that has been made can seem unstable, most of all where that element is among its competing phases.", "r²SCAN can give a metal moments that are too large, or that the real one lacks, and can choose the wrong order."], "caution": "The crystal's structure or ground state is in some doubt; see the notes after the results.", "values": {"mean_charges_e": {"Cr": 0.98, "Co": -0.05, "B": -0.7}, "charges_of_unlike_sites_e": {"Co1": 0.19, "Co2": -0.17, "B1": -0.84, "B2": -0.59, "B3": -0.67}, "mean_basin_volumes_Å3": {"Cr": 8.5, "Co": 9.9, "B": 7.9}}, "structure": {"cell": {"a": 3.16, "b": 7.512, "c": 7.336}, "sites": [["Cr", "2a", 0, 0, 0], ["Cr", "4d", 0, 0.1769, 0.3301], ["Co", "2a", 0, 0, 0.6504], ["Co", "4e", 0.5, 0.2476, 0.0781], ["B", "2b", 0.5, 0, 0.2115], ["B", "2b", 0.5, 0, 0.4587], ["B", "4e", 0.5, 0.1177, 0.8223]], "relaxed_in": "r²SCAN", "starting_structure": "a calculated one, made by putting other elements into a structure from the Materials Project or the Crystallography Open Database and relaxing it with the learned potential PET-OMat"}, "ground_state": {"method": "r²SCAN", "program": "our DFT code", "energy_above_hull_meV_per_atom": 60, "magnetic_order": "ferrimagnetic", "kind_of_order_is_decided_in_this_method": false}, "notes_on_the_results": {"notes": ["The remaining notes are on the crystal's structure and ground state.", "The magnetic order is undecided, since the lowest states are too close to rank with confidence."]}, "run_times": {"this_property": ["Our DFT code, r²SCAN single point with Bader charges (10 atoms, 1,000 k-points, spin-polarised): 1.9 min on 16 vCPUs (AMD EPYC)."]}}